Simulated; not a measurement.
{"material": "amorphous Sb₁₈Te₇₆Se₆", "family": "selector and phase-change alloys", "design": {"base": "Te", "second": "Se", "second_percent": 6, "third": "Sb", "third_percent": 18, "fourth": null, "fourth_percent": 0}, "nominal_atomic_percent": {"Sb": 18.0, "Se": 6.0, "Te": 76.0}, "method": "One cell of this glass, which learned potentials quenched from the melt and DFT then relaxed. One cell's values scatter about the glass's. The melts were cooled under a load, which was chosen to bring six trial glasses near their measured densities. So fast a quench leaves more disorder than a real glass has, and the composition may really crystallise or unmix. VASP then calculated the cells in r²SCAN+rVV10 at one k-point, without spin. A cell counts as relaxed if no force is over 0.15 eV/Å. A learned potential proposes how the ions follow a strain or a field, and directions in which it slides are pinned. That can leave one cell's modulus a fifth too high. The moduli are Voigt's averages, an upper bound. Neighbours are counted within 0.4 Å of the sum of their covalent radii but not across four-membered rings, and their means are over the atoms. The mean bond length averages each kind of bond's median. The formation energy is from the elements' crystals and molecules, whose runs had their own cutoff and k-meshes, with no correction. The electrons' responses are plain r²SCAN's. The spectrum is of independent electrons on a finer mesh, with the empty bands raised by HSE06's shift. Tauc's line is fitted where α is 100,000 to 400,000 per cm. The index is at 1550 nm, from that spectrum alone. The index leaves out the defects' absorption, below the Tauc gap or under 0.25 eV in r²SCAN. A nearly gapless cell's index can be a fifth from the others'.", "check_against_measurements": {"summary": "Against measurements on chalcogenide films and glasses, this method's mean error, and its root-mean-square error in a change, were: density 3% low and 4% (32 cases, and 1 with no value); Young's modulus 14% low and 20% (32 cases); index 7% high and 11% (18 cases); dielectric constant κ 4% high and 24% (8 cases, and 2 with no value); Tauc gap 22% low and 29% (27 cases). Over amorphous materials of all sorts, they were 1% high and 2% for 50 bond lengths, and 1% high and 13% for 53 coordination numbers. Between like materials the Tauc gap did no better than predicting no change. There were too few cases to judge dielectric constant κ. No formation energy or thermal conductivity was compared.", "properties": {"density": {"bar": "met", "least_change_taken_as_resolved": "10%"}, "Young's modulus": {"bar": "missed, with an error in a change of 20%, against a bar of 13% and 44% for predicting no change", "least_change_taken_as_resolved": "22%"}, "refractive index": {"bar": "missed, with an error in a change of 11%, against a bar of 3.5% and 22% for predicting no change", "least_change_taken_as_resolved": "13%"}, "mean bond length": {"bar": "missed, with an error in a change of 2.7% among films, against a bar of 2% and 22% for predicting no change", "least_change_taken_as_resolved": "4%"}, "mean coordination number": {"bar": "missed, with an error in a change of 13% (15% among films), against a bar of 10% and 69% for predicting no change", "least_change_taken_as_resolved": "17%"}}, "failed": {"Tauc gap, between like materials": "an error in a change of 29%, against a bar of 9% and 24% for predicting no change"}}, "atoms_in_the_cell": {"Sb": 18, "Se": 6, "Te": 76}, "density_g_per_cm3": 5.762, "youngs_modulus_gpa": 20.393, "mean_coordination": 2.32, "mean_bond_length_angstrom": 2.85, "formation_energy_ev_per_atom": 0.05, "bulk_modulus_gpa": 15.499, "shear_modulus_gpa": 7.962, "failures": [], "structure_from_the_learned_potential": {"cubic_cell_side_angstrom": 15.062, "positions_angstrom": {"Sb": [[8.823, 2.615, 10.056], [11.993, 13.503, 14.857], [8.588, 11.253, 8.388], [5.812, 13.281, 1.421], [0.234, 6.195, 12.187], [1.368, 6.873, 4.109], [8.201, 4.708, 13.345], [8.338, 8.541, 11.435], [12.836, 0.711, 2.968], [1.531, 14.818, 0.279], [4.591, 6.026, 6.568], [4.134, 5.663, 0.14], [10.825, 12.158, 11.703], [8.384, 6.486, 8.466], [13.929, 8.121, 15.027], [10.808, 9.289, 2.409], [5.116, 11.713, 11.796], [7.308, 5.348, 2.619]], "Se": [[7.845, 11.24, 11.332], [6.515, 7.89, 9.645], [3.283, 8.059, 5.487], [7.141, 2.638, 12.079], [1.154, 10.036, 10.35], [13.547, 5.75, 14.053]], "Te": [[4.818, 4.344, 10.721], [3.587, 1.177, 9.554], [7.746, 14.991, 9.592], [2.298, 4.279, 7.199], [13.461, 7.103, 2.574], [2.666, 13.618, 8.834], [10.51, 3.105, 14.064], [3.031, 0.15, 12.578], [10.244, 13.713, 2.183], [6.187, 9.68, 7.014], [13.617, 12.896, 12.3], [12.505, 4.155, 5.113], [1.852, 7.942, 14.866], [10.198, 10.711, 14.752], [8.151, 4.021, 5.796], [9.303, 6.782, 0.874], [12.816, 11.607, 8.251], [4.616, 1.576, 6.906], [12.01, 0.561, 6.467], [0.027, 5.794, 6.613], [10.514, 2.681, 3.542], [2.129, 12.645, 11.703], [11.075, 1.355, 11.464], [13.536, 7.028, 10.182], [11.28, 8.594, 13.344], [1.914, 11.896, 14.581], [5.036, 4.296, 4.349], [12.248, 11.618, 3.452], [0.539, 3.525, 11.227], [13.766, 9.49, 11.527], [2.086, 9.16, 2.242], [13.167, 8.352, 6.563], [1.073, 2.949, 0.256], [0.448, 14.117, 3.058], [14.703, 0.769, 12.129], [5.86, 7.209, 13.093], [10.675, 8.205, 5.335], [1.762, 9.151, 7.98], [10.19, 9.054, 9.16], [5.11, 12.29, 8.976], [5.736, 14.297, 12.81], [3.677, 14.53, 5.429], [11.094, 4.509, 1.401], [6.038, 12.146, 5.551], [1.423, 1.222, 4.641], [9.779, 5.606, 10.997], [13.952, 11.822, 1.232], [4.661, 11.439, 3.25], [14.482, 3.058, 3.213], [13.04, 3.638, 9.658], [6.588, 4.095, 8.275], [13.948, 13.485, 6.493], [14.774, 9.235, 4.309], [2.765, 4.129, 2.288], [8.247, 10.316, 3.162], [4.004, 0.383, 1.426], [7.525, 0.276, 6.881], [14.491, 2.083, 7.854], [7.335, 7.398, 5.741], [14.515, 14.827, 9.477], [9.621, 14.451, 12.881], [8.567, 0.893, 1.455], [7.283, 9.126, 0.702], [6.729, 0.33, 3.442], [1.257, 11.184, 6.121], [2.976, 3.532, 13.229], [4.499, 10.971, 14.975], [13.062, 1.045, 0.182], [6.311, 3.663, 0.554], [10.734, 13.321, 9.086], [2.973, 6.267, 9.763], [9.951, 11.098, 5.721], [3.661, 8.269, 11.796], [5.455, 7.474, 2.243], [10.51, 4.276, 7.317], [9.748, 14.138, 5.506]]}}, "structure_relaxed_by_dft": {"cubic_cell_side_angstrom": 15.273, "positions_angstrom": {"Sb": [[9.001, 2.597, 10.103], [12.292, 13.588, 15.146], [8.747, 11.523, 8.545], [5.527, 13.469, 2.1], [0.11, 6.652, 12.375], [1.358, 6.899, 3.781], [8.516, 4.725, 13.442], [8.427, 8.686, 11.53], [13.211, 0.568, 2.981], [1.633, 14.837, 15.041], [4.753, 6.363, 6.729], [4.233, 5.671, 0.16], [11.019, 12.337, 11.79], [8.546, 6.736, 8.441], [14.086, 8.122, 0.366], [10.983, 9.587, 1.979], [4.969, 11.468, 11.461], [7.577, 4.972, 2.518]], "Se": [[7.715, 11.302, 11.465], [6.561, 7.923, 9.731], [3.305, 8.263, 5.682], [7.302, 2.753, 12.121], [1.102, 9.988, 10.561], [13.858, 5.862, 14.31]], "Te": [[5.111, 4.414, 10.837], [4.084, 1.959, 9.801], [7.658, 0.038, 9.808], [2.398, 4.449, 7.299], [13.847, 6.901, 2.881], [2.49, 13.691, 8.826], [10.702, 2.993, 14.26], [3.09, 15.161, 12.568], [10.069, 14.185, 2.416], [6.219, 9.931, 7.414], [13.616, 13.095, 12.671], [12.842, 3.983, 5.232], [1.682, 7.93, 0.083], [10.451, 10.742, 14.636], [8.703, 4.024, 5.808], [9.418, 6.642, 0.959], [13.39, 12.137, 8.813], [4.828, 1.902, 7.1], [12.433, 0.43, 6.299], [0.257, 5.753, 6.19], [10.758, 2.919, 3.539], [1.916, 12.432, 11.309], [11.122, 1.293, 11.725], [13.645, 7.159, 10.217], [11.267, 8.477, 13.274], [1.651, 11.977, 14.677], [4.893, 4.74, 4.41], [12.118, 11.824, 3.335], [0.831, 3.943, 11.211], [13.69, 9.448, 11.858], [2.864, 9.427, 2.132], [13.28, 8.712, 6.551], [1.172, 3.044, 0.14], [0.406, 14.29, 3.423], [0.027, 1.372, 12.188], [5.859, 6.875, 13.13], [10.79, 8.706, 5.448], [2.192, 9.075, 8.142], [10.292, 9.348, 9.406], [5.16, 12.671, 8.896], [5.425, 13.698, 13.182], [3.726, 14.792, 5.849], [11.42, 4.573, 1.335], [6.537, 11.795, 5.284], [1.534, 1.222, 4.838], [9.96, 5.688, 11.181], [14.235, 12.007, 1.478], [3.967, 12.163, 4.178], [14.754, 2.903, 3.264], [13.38, 3.834, 9.59], [7.039, 4.291, 8.087], [14.0, 13.396, 6.268], [15.141, 9.671, 4.696], [2.607, 4.25, 2.365], [8.348, 10.307, 2.699], [3.781, 0.259, 1.442], [7.333, 0.319, 7.127], [14.831, 2.082, 7.985], [7.378, 7.77, 5.901], [14.77, 15.186, 9.808], [9.75, 14.562, 13.057], [8.268, 1.028, 1.699], [7.131, 8.873, 0.618], [6.369, 0.515, 3.701], [1.175, 11.261, 6.664], [3.086, 3.704, 13.464], [4.178, 11.126, 0.173], [13.392, 0.891, 0.182], [6.128, 3.564, 0.449], [11.038, 13.587, 9.182], [2.941, 6.281, 9.947], [9.982, 11.396, 5.846], [3.574, 8.105, 12.091], [5.75, 7.111, 2.554], [10.943, 4.523, 7.514], [9.933, 14.886, 5.188]]}}, "run_times": ["melt and quench on a learned NEP in LAMMPS, and an anneal on PET-MAD-S 1.6, 6 runs (100 atoms): 872 to 1,416 s each on 4 vCPUs (AMD EPYC).", "r²SCAN+rVV10 relaxation in VASP, 5 runs (100 atoms): 1,767 to 4,562 s each on 16 vCPUs (AMD EPYC, Intel Xeon).", "r²SCAN response to a field in VASP, with no result, 2 runs: 75 to 85 s each on 16 vCPUs (AMD EPYC, Intel Xeon).", "r²SCAN+rVV10 elastic constants in VASP, 5 runs (100 atoms): 1,195 to 2,365 s each on 16 vCPUs (AMD EPYC, Intel Xeon).", "HSE06 levels in VASP, 3 runs (100 atoms): 266 to 306 s each on 16 vCPUs (AMD EPYC, Intel Xeon).", "r²SCAN optical spectrum in VASP, 3 runs (100 atoms): 840 to 1,356 s each on 16 vCPUs (AMD EPYC).", "r²SCAN response to a field in VASP (100 atoms): 3,211 s on 16 vCPUs (Intel Xeon)."]}